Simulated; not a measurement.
{"material": "amorphous Si₀.₈Be₀.₂O₁.₈ on GaAs", "family": "amorphous insulators on silicon, germanium and other cubic channels", "design": {"channel": "GaAs", "host": "Si", "guest": "Be", "share": 0.2, "nitrogen": 0}, "what": "one cell of amorphous Si₀.₈Be₀.₂O₁.₈", "formula": "Be9O81Si36", "method": "Quenched from the melt with the learned potential PET-MAD, which also gave the vibrations, and relaxed with its cell in r²SCAN (our DFT code). The gap with vibrations is from one snapshot, so its difference from the gap at rest is noisy. A gap is at Γ. It passes over one filled level for every 20 anions, and up to as many empty ones that are spread over fewer than ten atoms. The optical permittivity is from r²SCAN in VASP.", "check_against_measurements": {"summary": "This method failed its check, against internal photoemission from one group on 12 channels and photoemission from seven groups on silicon. Between channels, a change in the insulator's conduction edge over the channel's valence edge was 0.68 eV off (root mean square), where 0.5 was allowed and predicting no change gives 0.70. A change of insulator was 0.69 eV off for electrons, against 0.64, and 0.87 for holes, against 0.92. Without silica, both were about twice as far off as predicting no change. Against internal photoemission, the conduction edges of insulators other than silica lay 0.5 eV too low on silicon, on average, and 0.5 eV too high on germanium. Barriers for holes were 0.7 eV too high on average, and Al₂O₃'s and HfO₂'s on silicon 0.9 to 2.3 eV too high. Nine of the alloy channels weren't compared, SiGe among them. The channel's gap, which the barrier for electrons subtracts, is unchecked, as are the density, the permittivity and the bonds.", "properties": {}}, "caveats": ["By our own rule, a cell is partly crystallised if its cations' strongest Bragg peak is over half a perfect crystal's. Glassy ones have 0.15 to 0.4 of it, and some lie between.", "The hybrid's gaps of these glasses can miss those of real films by about 2 eV either way. Silica's is 9.9 eV against a measured 8.9 (Afanas'ev and Stesmans, 2000)."], "quench_ps": 13.8, "partly_crystallised": false, "density_g_cm3": 2.387, "optical_permittivity_zz": 2.28, "gap_ev": {"r2scan": 5.435, "hse06": 6.59, "dielectric_dependent_pbe0": 9.314, "dielectric_dependent_pbe0_with_vibrations": 9.089}, "cations": {"Be": {"anions_around": 3.0, "median_bond_angstrom": 1.56}, "Si": {"anions_around": 4.0, "median_bond_angstrom": 1.62}}, "largest_force_left_ev_angstrom": 0.035, "structure_from_learned_potential": {"lattice_angstrom": [[11.858, 0.0, 0.0], [0.0, 11.858, 0.0], [0.0, 0.0, 11.858]], "sites_fractional": [["Si", 0.0382, 0.0134, 0.0766], ["O", 0.2715, 0.9816, 0.3349], ["Si", 0.7973, 0.7442, 0.3966], ["O", 0.169, 0.9619, 0.7584], ["O", 0.3545, 0.7461, 0.182], ["O", 0.5691, 0.983, 0.9521], ["Be", 0.1409, 0.629, 0.2022], ["O", 0.2034, 0.7678, 0.6266], ["O", 0.4718, 0.6775, 0.882], ["O", 0.7849, 0.0256, 0.9018], ["Si", 0.649, 0.2659, 0.1547], ["Si", 0.4065, 0.2395, 0.1784], ["O", 0.3236, 0.1333, 0.1846], ["O", 0.648, 0.5731, 0.634], ["Si", 0.8978, 0.8739, 0.6131], ["Si", 0.7732, 0.6975, 0.9412], ["Si", 0.9714, 0.0809, 0.4882], ["O", 0.6154, 0.808, 0.6246], ["O", 0.6771, 0.0234, 0.3005], ["O", 0.3672, 0.3386, 0.2622], ["Si", 0.657, 0.9383, 0.6393], ["Si", 0.878, 0.208, 0.1127], ["O", 0.6745, 0.6025, 0.9502], ["Si", 0.6772, 0.9097, 0.231], ["O", 0.2928, 0.4388, 0.9664], ["O", 0.137, 0.7446, 0.1264], ["O", 0.2907, 0.7675, 0.9656], ["O", 0.5807, 0.0004, 0.7304], ["O", 0.2235, 0.5469, 0.1552], ["O", 0.9775, 0.8888, 0.0917], ["O", 0.2724, 0.6169, 0.8021], ["Si", 0.2637, 0.7957, 0.0941], ["O", 0.7355, 0.9201, 0.1021], ["O", 0.3294, 0.268, 0.7177], ["O", 0.7081, 0.8153, 0.9114], ["Si", 0.1911, 0.2968, 0.736], ["O", 0.2758, 0.9291, 0.1141], ["O", 0.4834, 0.515, 0.0417], ["O", 0.1192, 0.5555, 0.9562], ["O", 0.9526, 0.2712, 0.2114], ["O", 0.9642, 0.7914, 0.6941], ["Si", 0.708, 0.332, 0.3873], ["Si", 0.7142, 0.0788, 0.4199], ["O", 0.835, 0.6174, 0.3478], ["O", 0.875, 0.3631, 0.6446], ["Si", 0.6182, 0.31, 0.8962], ["Si", 0.1012, 0.5126, 0.4183], ["Si", 0.1548, 0.5482, 0.8239], ["O", 0.0078, 0.4346, 0.4747], ["Be", 0.6493, 0.4549, 0.5818], ["Be", 0.3222, 0.1631, 0.7951], ["Si", 0.1006, 0.0559, 0.832], ["O", 0.788, 0.1668, 0.7161], ["O", 0.4101, 0.4921, 0.4194], ["O", 0.8929, 0.3153, 0.0257], ["O", 0.5544, 0.7096, 0.0922], ["O", 0.6823, 0.6852, 0.4513], ["O", 0.7506, 0.1755, 0.1454], ["Be", 0.8543, 0.8443, 0.0961], ["O", 0.114, 0.0194, 0.964], ["O", 0.5896, 0.1818, 0.8632], ["Si", 0.4875, 0.7434, 0.2044], ["Be", 0.8465, 0.0887, 0.8027], ["O", 0.1809, 0.1764, 0.8162], ["O", 0.4085, 0.2903, 0.0529], ["O", 0.0593, 0.5884, 0.3051], ["Be", 0.2907, 0.271, 0.5827], ["Be", 0.0368, 0.7797, 0.0338], ["O", 0.4768, 0.6697, 0.5326], ["Si", 0.5307, 0.0614, 0.8437], ["Si", 0.4176, 0.6265, 0.4185], ["O", 0.8514, 0.068, 0.4207], ["O", 0.6564, 0.0033, 0.5184], ["O", 0.8652, 0.8052, 0.4945], ["O", 0.1139, 0.0466, 0.1851], ["Si", 0.1882, 0.4781, 0.0461], ["O", 0.6384, 0.3242, 0.0326], ["Si", 0.1902, 0.9607, 0.4429], ["O", 0.0367, 0.7732, 0.9079], ["Si", 0.2474, 0.0246, 0.2071], ["Si", 0.3324, 0.3838, 0.386], ["O", 0.662, 0.3361, 0.6192], ["O", 0.163, 0.2878, 0.6059], ["O", 0.1199, 0.6115, 0.5095], ["O", 0.5507, 0.8617, 0.2354], ["O", 0.8548, 0.6631, 0.8386], ["Si", 0.4232, 0.4065, 0.9836], ["O", 0.1353, 0.8337, 0.4323], ["Si", 0.5447, 0.6238, 0.9859], ["Be", 0.9326, 0.5654, 0.2679], ["O", 0.9764, 0.081, 0.798], ["Si", 0.6045, 0.6838, 0.5743], ["O", 0.9326, 0.0945, 0.0691], ["Si", 0.3462, 0.7232, 0.8487], ["O", 0.2642, 0.9628, 0.5623], ["O", 0.6641, 0.206, 0.4188], ["O", 0.7268, 0.3514, 0.8266], ["O", 0.0533, 0.6063, 0.7562], ["Si", 0.2491, 0.8853, 0.6798], ["O", 0.8466, 0.7244, 0.0547], ["O", 0.158, 0.4147, 0.7903], ["Si", 0.7631, 0.298, 0.7025], ["O", 0.3511, 0.2867, 0.4756], ["O", 0.4977, 0.66, 0.3117], ["O", 0.5365, 0.2017, 0.1979], ["O", 0.6644, 0.4558, 0.4414], ["Si", 0.9787, 0.7104, 0.8038], ["O", 0.7874, 0.9222, 0.6761], ["O", 0.6835, 0.3553, 0.2539], ["O", 0.3974, 0.074, 0.8343], ["Be", 0.7211, 0.5638, 0.402], ["O", 0.2981, 0.6918, 0.4198], ["O", 0.3489, 0.8302, 0.7602], ["Si", 0.9287, 0.3342, 0.5223], ["O", 0.838, 0.3338, 0.4193], ["O", 0.104, 0.3767, 0.0826], ["O", 0.5008, 0.3813, 0.8739], ["O", 0.7701, 0.8224, 0.2887], ["Si", 0.9731, 0.3781, 0.122], ["O", 0.9731, 0.9809, 0.5814], ["Si", 0.1899, 0.7263, 0.4984], ["Si", 0.6995, 0.9428, 0.9587], ["O", 0.2056, 0.4364, 0.3815], ["O", 0.978, 0.2082, 0.5284], ["O", 0.0909, 0.0533, 0.4264], ["O", 0.9238, 0.4947, 0.1661]]}, "structure_after_r2scan": {"lattice_angstrom": [[12.128, -0.058, 0.304], [-0.058, 11.7, 0.198], [0.304, 0.198, 11.721]], "sites_fractional": [["Si", 0.0299, 0.0046, 0.0834], ["O", 0.2633, 0.9759, 0.3245], ["Si", 0.7992, 0.7439, 0.4012], ["O", 0.1703, 0.9624, 0.7573], ["O", 0.3554, 0.7639, 0.1798], ["O", 0.5789, 0.9854, 0.9619], ["Be", 0.1493, 0.6386, 0.1963], ["O", 0.1963, 0.7653, 0.629], ["O", 0.4715, 0.6823, 0.8657], ["O", 0.7931, 0.032, 0.9032], ["Si", 0.6461, 0.2677, 0.1545], ["Si", 0.4078, 0.2437, 0.1787], ["O", 0.3127, 0.1473, 0.1893], ["O", 0.6242, 0.5629, 0.6384], ["Si", 0.8936, 0.869, 0.6162], ["Si", 0.7684, 0.6948, 0.9437], ["Si", 0.9665, 0.0833, 0.484], ["O", 0.6049, 0.8009, 0.6355], ["O", 0.6802, 0.0223, 0.3036], ["O", 0.3761, 0.3507, 0.2566], ["Si", 0.6557, 0.929, 0.6483], ["Si", 0.877, 0.2051, 0.1161], ["O", 0.6652, 0.6046, 0.9412], ["Si", 0.68, 0.9097, 0.233], ["O", 0.2935, 0.4319, 0.966], ["O", 0.1476, 0.7574, 0.1204], ["O", 0.3004, 0.7785, 0.9574], ["O", 0.5851, 0.9997, 0.7392], ["O", 0.2281, 0.5541, 0.1481], ["O", 0.9718, 0.8754, 0.0998], ["O", 0.272, 0.6205, 0.8029], ["Si", 0.273, 0.8113, 0.086], ["O", 0.7406, 0.9191, 0.1027], ["O", 0.3323, 0.2615, 0.714], ["O", 0.7161, 0.8192, 0.9096], ["Si", 0.1974, 0.29, 0.74], ["O", 0.2831, 0.9475, 0.098], ["O", 0.4724, 0.5226, 0.0356], ["O", 0.1189, 0.544, 0.9591], ["O", 0.946, 0.2574, 0.2203], ["O", 0.9651, 0.7885, 0.6943], ["Si", 0.7054, 0.332, 0.3865], ["Si", 0.7176, 0.0755, 0.4218], ["O", 0.8394, 0.6166, 0.3555], ["O", 0.8684, 0.3734, 0.6316], ["Si", 0.6203, 0.3172, 0.8958], ["Si", 0.1062, 0.5149, 0.4116], ["Si", 0.1574, 0.5458, 0.8244], ["O", 0.004, 0.437, 0.4551], ["Be", 0.6354, 0.446, 0.5861], ["Be", 0.3296, 0.1603, 0.8043], ["Si", 0.1025, 0.0543, 0.8345], ["O", 0.7995, 0.171, 0.716], ["O", 0.4029, 0.494, 0.4263], ["O", 0.909, 0.3165, 0.0313], ["O", 0.5437, 0.7213, 0.0766], ["O", 0.6834, 0.6833, 0.458], ["O", 0.7474, 0.1794, 0.1408], ["Be", 0.8491, 0.8301, 0.1026], ["O", 0.1039, 0.0034, 0.9654], ["O", 0.5943, 0.1869, 0.8661], ["Si", 0.4853, 0.7512, 0.197], ["Be", 0.8585, 0.0974, 0.8042], ["O", 0.1877, 0.1726, 0.8308], ["O", 0.4164, 0.2894, 0.0483], ["O", 0.0665, 0.5989, 0.3022], ["Be", 0.289, 0.2584, 0.5803], ["Be", 0.0502, 0.7864, 0.0317], ["O", 0.4741, 0.6761, 0.5266], ["Si", 0.5371, 0.0638, 0.8531], ["Si", 0.4145, 0.6303, 0.4177], ["O", 0.852, 0.0694, 0.4165], ["O", 0.6621, 0.9948, 0.5239], ["O", 0.8657, 0.804, 0.4959], ["O", 0.1101, 0.0401, 0.1825], ["Si", 0.1917, 0.4738, 0.0501], ["O", 0.6372, 0.3327, 0.0323], ["Si", 0.1815, 0.959, 0.4368], ["O", 0.036, 0.7676, 0.9088], ["Si", 0.2426, 0.0306, 0.1989], ["Si", 0.3322, 0.3863, 0.383], ["O", 0.6595, 0.3274, 0.626], ["O", 0.1643, 0.2702, 0.6133], ["O", 0.1233, 0.6036, 0.5115], ["O", 0.5557, 0.8624, 0.2339], ["O", 0.8578, 0.6567, 0.8463], ["Si", 0.4234, 0.41, 0.9784], ["O", 0.1278, 0.8298, 0.4347], ["Si", 0.5377, 0.6314, 0.9745], ["Be", 0.9407, 0.5642, 0.2784], ["O", 0.986, 0.0911, 0.7985], ["Si", 0.5938, 0.6799, 0.5781], ["O", 0.9275, 0.0867, 0.0783], ["Si", 0.3483, 0.7278, 0.8386], ["O", 0.2555, 0.9637, 0.5516], ["O", 0.6664, 0.2028, 0.424], ["O", 0.7319, 0.3574, 0.8253], ["O", 0.0567, 0.6022, 0.76], ["Si", 0.2445, 0.8852, 0.6726], ["O", 0.8251, 0.7126, 0.0637], ["O", 0.1691, 0.4134, 0.7859], ["Si", 0.7647, 0.3008, 0.7011], ["O", 0.3451, 0.2799, 0.4679], ["O", 0.4913, 0.66, 0.3027], ["O", 0.5328, 0.2004, 0.199], ["O", 0.6593, 0.4532, 0.444], ["Si", 0.9798, 0.7052, 0.8068], ["O", 0.7808, 0.9045, 0.6826], ["O", 0.6779, 0.3553, 0.2535], ["O", 0.4064, 0.0765, 0.8493], ["Be", 0.7233, 0.562, 0.4088], ["O", 0.2986, 0.6983, 0.4217], ["O", 0.3484, 0.834, 0.7429], ["Si", 0.9218, 0.3386, 0.5093], ["O", 0.8331, 0.3407, 0.4102], ["O", 0.1122, 0.3703, 0.1031], ["O", 0.5077, 0.3896, 0.8691], ["O", 0.771, 0.8221, 0.2904], ["Si", 0.9802, 0.3708, 0.1355], ["O", 0.9606, 0.9851, 0.5846], ["Si", 0.1872, 0.7241, 0.5005], ["Si", 0.7071, 0.9454, 0.9607], ["O", 0.208, 0.4371, 0.3752], ["O", 0.9742, 0.2136, 0.5172], ["O", 0.0852, 0.0524, 0.4219], ["O", 0.9329, 0.4869, 0.1826]]}, "run_times": ["r²SCAN and HSE06 on the channel's crystal in our DFT code (8 atoms): 46 s on 16 vCPUs (Intel Xeon).", "melt, quench and vibrations of the glass with PET-MAD, 6 runs (126 atoms): 2,245 to 2,468 s each on 4 vCPUs (AMD EPYC).", "r²SCAN relaxation of the glass in our DFT code, 6 runs (126 atoms): 110 to 371 s each on 16 vCPUs (AMD EPYC).", "levels of the glass in our DFT code, once with HSE06 and twice with dielectric-dependent PBE0, 6 runs (126 atoms): 200 to 376 s each on 16 vCPUs (AMD EPYC, Intel Xeon).", "melt and quench of the insulator on the channel with PET-MAD, 10 runs (254 atoms): 1,290 to 2,238 s each on 16 vCPUs (AMD EPYC).", "r²SCAN relaxation of the stack in our DFT code, 10 runs (254 atoms): 212 to 750 s each on 16 vCPUs (AMD EPYC, Intel Xeon)."]}